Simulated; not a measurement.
{"material": "amorphous Zr₈₃Hf₉Ti₈ oxide", "family": "amorphous high-κ oxides", "design": {"base": "Zr", "second": "Ti", "second_percent": 8, "third": "Hf", "third_percent": 9, "fourth": null, "fourth_percent": 0, "nitrogen": 0}, "nominal_atomic_percent": {"Hf": 3.0, "O": 66.67, "Ti": 2.67, "Zr": 27.67}, "method": "One cell of this glass, which learned potentials quenched from the melt and DFT then relaxed. One cell's values scatter about the glass's. Springs kept the hot anions from pairing. So fast a quench leaves more disorder than a real glass has, and the composition may really crystallise or unmix. VASP then calculated the cells in r²SCAN+rVV10 at one k-point, without spin. A cell counts as relaxed if no force is over 0.15 eV/Å. A learned potential proposes how the ions follow a strain or a field, and directions in which it slides are pinned. That can leave one cell's modulus a fifth too high. The moduli are Voigt's averages, an upper bound. Neighbours are counted within 1.32 times the cation's usual distance to its three nearest anions, and their means are over the cations. The mean bond length averages each kind of bond's median. The formation energy is from the elements' crystals and molecules, whose runs had their own cutoff and k-meshes, with no correction. The electrons' responses are plain r²SCAN's. The spectrum is of independent electrons on a finer mesh, with the empty bands raised by HSE06's shift. Tauc's line is fitted where α is 30,000 to 200,000 per cm, and no gap is given where it ends well below the cells' lowest transitions. The index is at 633 nm, from ε∞ in a finite field, with that spectrum's dispersion.", "check_against_measurements": {"summary": "Against measurements on dense films and bulk glasses of oxides and oxynitrides, this method's mean error, and its root-mean-square error in a change, were: density 1% low and 5% (45 cases); Young's modulus 18% low and 21% (29 cases); index 1% high and 3% (34 cases); dielectric constant κ 3% low and 37% (76 cases); Tauc gap 13% low and 23% (31 cases, and 1 with no value). Over amorphous materials of all sorts, they were 1% high and 2% for 50 bond lengths, and 1% high and 13% for 53 coordination numbers. No formation energy or thermal conductivity was compared.", "properties": {"density": {"bar": "met", "least_change_taken_as_resolved": "12%"}, "Young's modulus": {"bar": "missed, with an error in a change of 21% (23% among films), against a bar of 11% and 64% for predicting no change", "least_change_taken_as_resolved": "26%"}, "refractive index": {"bar": "missed, with an error in a change of 4.1% among films, against a bar of 3.5% and 19% for predicting no change", "least_change_taken_as_resolved": "7%"}, "dielectric constant κ": {"bar": "missed, with an error in a change of 37% (45% among films), against a bar of 15% and 90% for predicting no change", "least_change_taken_as_resolved": "57%"}, "Tauc gap": {"bar": "missed, with an error in a change of 23%, against a bar of 9% and 39% for predicting no change", "least_change_taken_as_resolved": "26%"}, "mean bond length": {"bar": "missed, with an error in a change of 2.7% among films, against a bar of 2% and 22% for predicting no change", "least_change_taken_as_resolved": "4%"}, "mean coordination number": {"bar": "missed, with an error in a change of 13% (15% among films), against a bar of 10% and 69% for predicting no change", "least_change_taken_as_resolved": "17%"}}}, "known_limit": "In the comparison with measurements, five of nine films with much La or Zr had a calculated κ of 1.6 to 1.8 times the measured one, though two of LaLuO₃ had a third too little. So a rise in κ that comes from adding either may not be real.", "atoms_in_the_cell": {"Hf": 3, "O": 66, "Ti": 3, "Zr": 27}, "density_g_per_cm3": 5.613, "youngs_modulus_gpa": 121.095, "mean_coordination": 6.455, "mean_bond_length_angstrom": 2.118, "formation_energy_ev_per_atom": -3.608, "static_dielectric_constant": 23.997, "refractive_index": 2.185, "tauc_gap_ev": 4.274, "bulk_modulus_gpa": 123.155, "shear_modulus_gpa": 45.316, "electronic_dielectric_constant": 4.599, "hse06_gap_between_levels_at_gamma_ev": 4.104, "failures": [], "structure_from_the_learned_potential": {"cubic_cell_side_angstrom": 10.773, "positions_angstrom": {"Hf": [[9.209, 5.954, 8.264], [7.61, 8.868, 7.055], [10.223, 10.619, 5.119]], "O": [[2.822, 0.13, 5.615], [4.444, 2.245, 8.241], [2.224, 5.515, 6.3], [2.177, 1.909, 3.462], [2.121, 10.061, 1.962], [4.701, 3.188, 3.271], [0.186, 3.397, 6.302], [5.472, 2.457, 5.622], [0.443, 8.903, 5.36], [9.017, 5.304, 1.888], [10.484, 6.963, 3.725], [2.038, 2.502, 8.392], [0.955, 7.292, 1.546], [8.771, 3.242, 0.368], [7.555, 6.866, 7.671], [5.826, 3.994, 10.474], [7.797, 4.618, 9.017], [8.331, 10.287, 5.336], [5.326, 10.67, 4.967], [4.137, 10.409, 7.742], [9.487, 9.001, 7.779], [0.456, 6.747, 8.35], [5.505, 8.289, 6.824], [4.426, 1.286, 10.689], [6.914, 1.667, 9.524], [7.836, 2.464, 7.107], [3.022, 7.011, 10.058], [9.243, 9.879, 10.466], [3.616, 3.607, 0.856], [6.669, 10.315, 0.28], [10.438, 0.686, 6.952], [4.697, 8.834, 2.333], [7.305, 1.587, 1.787], [2.699, 8.177, 7.051], [0.724, 5.027, 0.256], [9.918, 6.188, 6.305], [7.469, 4.879, 5.825], [7.695, 7.679, 5.337], [1.653, 1.826, 0.22], [9.879, 1.306, 1.355], [10.453, 1.656, 4.048], [6.078, 6.487, 0.513], [6.895, 3.965, 2.149], [2.807, 2.648, 5.912], [1.771, 10.724, 8.325], [7.608, 8.153, 1.901], [6.812, 0.008, 7.389], [4.268, 9.49, 10.169], [5.219, 4.921, 7.588], [4.113, 6.031, 2.286], [10.652, 10.119, 3.126], [0.246, 3.302, 2.04], [9.929, 1.446, 9.412], [3.243, 4.446, 9.353], [4.881, 7.461, 4.549], [1.052, 8.932, 9.842], [8.927, 6.723, 10.201], [6.796, 8.928, 9.024], [2.441, 7.641, 4.421], [1.865, 4.988, 3.625], [10.25, 4.079, 8.856], [4.629, 0.891, 2.51], [4.588, 5.05, 5.132], [9.914, 4.348, 4.002], [7.741, 2.431, 4.247], [6.804, 5.925, 3.769]], "Ti": [[3.171, 2.578, 10.031], [2.893, 1.082, 7.323], [3.432, 6.003, 4.023]], "Zr": [[4.0, 1.523, 4.411], [0.951, 3.281, 4.545], [8.899, 2.908, 2.563], [1.067, 6.888, 10.278], [1.004, 8.487, 3.201], [0.002, 3.082, 10.627], [5.737, 10.736, 9.174], [4.105, 9.098, 5.674], [6.308, 3.938, 4.244], [6.378, 3.359, 8.348], [7.665, 5.043, 0.315], [2.873, 9.029, 8.849], [7.798, 8.493, 10.724], [9.796, 2.545, 7.579], [0.212, 5.415, 2.294], [5.429, 2.535, 1.483], [10.543, 10.277, 8.83], [0.901, 0.992, 2.215], [6.959, 1.047, 5.67], [1.004, 7.107, 6.322], [5.933, 7.325, 2.54], [4.246, 5.406, 0.154], [3.311, 4.146, 7.281], [6.064, 6.396, 6.092], [8.785, 6.125, 4.587], [8.222, 0.935, 0.152], [4.02, 10.245, 1.276]]}}, "structure_relaxed_by_dft": {"cubic_cell_side_angstrom": 10.749, "positions_angstrom": {"Hf": [[9.185, 5.954, 8.24], [7.568, 8.845, 7.03], [10.174, 10.591, 5.078]], "O": [[2.797, 0.114, 5.589], [4.442, 2.238, 8.227], [2.198, 5.483, 6.259], [2.169, 1.885, 3.454], [2.163, 10.045, 1.951], [4.701, 3.202, 3.247], [0.15, 3.374, 6.249], [5.441, 2.456, 5.605], [0.469, 8.927, 5.338], [8.998, 5.553, 1.898], [10.585, 6.914, 3.838], [2.035, 2.505, 8.358], [0.916, 7.288, 1.545], [8.792, 3.266, 0.426], [7.504, 6.847, 7.664], [5.834, 4.005, 10.502], [7.791, 4.632, 9.041], [8.281, 10.253, 5.319], [5.295, 10.639, 4.964], [4.105, 10.38, 7.725], [9.457, 8.935, 7.736], [0.451, 6.732, 8.296], [5.48, 8.271, 6.808], [4.427, 1.294, 10.655], [6.892, 1.669, 9.545], [7.78, 2.471, 7.121], [2.958, 6.986, 10.043], [9.172, 9.842, 10.409], [3.617, 3.62, 0.842], [6.596, 10.281, 0.309], [10.367, 0.678, 6.916], [4.669, 8.83, 2.405], [7.311, 1.545, 1.81], [2.669, 8.147, 7.014], [0.716, 5.01, 0.26], [9.859, 6.154, 6.288], [7.48, 4.863, 5.8], [7.681, 7.659, 5.317], [1.661, 1.819, 0.209], [9.875, 1.264, 1.325], [10.401, 1.65, 4.002], [6.106, 6.524, 0.522], [6.957, 3.934, 2.176], [2.782, 2.636, 5.874], [1.737, 10.678, 8.27], [7.58, 8.222, 1.945], [6.793, 0.01, 7.397], [4.239, 9.449, 10.141], [5.234, 4.909, 7.581], [4.124, 6.023, 2.275], [10.643, 10.096, 3.096], [0.267, 3.279, 2.042], [9.895, 1.444, 9.384], [3.273, 4.438, 9.307], [4.903, 7.406, 4.545], [1.013, 8.922, 9.811], [8.976, 6.755, 10.165], [6.76, 8.91, 9.008], [2.487, 7.647, 4.407], [1.882, 4.973, 3.609], [10.226, 4.081, 8.822], [4.651, 0.91, 2.499], [4.575, 5.01, 5.146], [9.87, 4.327, 3.945], [7.728, 2.386, 4.285], [6.8, 5.89, 3.744]], "Ti": [[3.179, 2.586, 9.982], [2.865, 1.06, 7.296], [3.448, 5.979, 4.015]], "Zr": [[3.995, 1.517, 4.389], [0.967, 3.276, 4.512], [8.915, 2.769, 2.616], [0.973, 6.883, 10.249], [1.05, 8.485, 3.179], [0.009, 3.077, 10.594], [5.701, 10.71, 9.156], [4.064, 9.052, 5.641], [6.319, 3.92, 4.242], [6.373, 3.37, 8.394], [7.697, 5.044, 0.378], [2.841, 8.974, 8.822], [7.735, 8.443, 10.714], [9.754, 2.546, 7.551], [0.201, 5.403, 2.294], [5.44, 2.558, 1.467], [10.489, 10.24, 8.787], [0.931, 0.979, 2.168], [6.918, 1.036, 5.681], [0.961, 7.08, 6.244], [5.94, 7.344, 2.576], [4.231, 5.438, 0.15], [3.322, 4.138, 7.224], [6.059, 6.361, 6.113], [8.771, 6.115, 4.536], [8.199, 0.906, 0.157], [4.075, 10.223, 1.267]]}}, "run_times": ["melt and quench on the learned potential PET-MAD-S 1.6 (with VASP's single points, to correct its pressure), 6 runs (99 to 102 atoms): 4,403 to 8,741 s each on 4 vCPUs (AMD EPYC, Intel Xeon).", "r²SCAN+rVV10 relaxation in VASP, 6 runs (99 to 102 atoms): 302 to 1,382 s each on 16 vCPUs (AMD EPYC).", "r²SCAN response to a field in VASP, 4 runs (99 to 102 atoms): 1,011 to 1,530 s each on 16 vCPUs (AMD EPYC, Intel Xeon).", "r²SCAN+rVV10 force constants in VASP, 4 runs (99 to 102 atoms): 787 to 1,188 s each on 16 vCPUs (AMD EPYC, Intel Xeon).", "r²SCAN+rVV10 elastic constants in VASP, 6 runs (99 to 102 atoms): 962 to 1,550 s each on 16 vCPUs (AMD EPYC, Intel Xeon).", "HSE06 levels in VASP, 4 runs (99 to 102 atoms): 221 to 386 s each on 16 vCPUs (AMD EPYC, Intel Xeon).", "r²SCAN optical spectrum in VASP, 4 runs (99 to 102 atoms): 614 to 1,174 s each on 16 vCPUs (AMD EPYC)."]}